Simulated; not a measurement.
{"formula": "LaMg2Ga6", "space_group": "Immm", "property": "electric field gradients and quadrupole couplings", "method": {"name": "r²SCAN", "program": "dft", "known_error": "In our tests on 74 crystals, 83 quadrupole couplings of various elements lay typically 10% from the measured ones, and within 25% four times in five, though small ones can be far off."}, "notes": ["The gradients are for atoms at rest. Vzz is the tensor's principal value of largest size. A coupling is the size of eQVzz/h, for the isotope's tabulated quadrupole moment Q (Stone, IAEA, INDC(NDS)-0833, 2021). A site's number counts its element's sites in the structure's order."], "caution": "Some of these results are doubtful; see the notes after them.", "structure": {"cell": {"a": 4.219, "b": 7.225, "c": 12.103}, "sites": [["La", "2a", 0, 0, 0], ["Mg", "4j", 0.5, 0, 0.3828], ["Ga", "4h", 0, 0.1742, 0.5], ["Ga", "8l", 0, 0.3087, 0.3071]], "relaxed_in": "r²SCAN", "starting_structure": "a calculated one from the Alexandria database"}, "values": {"sites": {"La": {"Vzz_1e21_V_per_m2": 11.9, "asymmetry": 0.35, "isotope": "139La", "quadrupole_coupling_size_MHz": 59.1, "highest_NQR_line_MHz": 12.5}, "Mg": {"Vzz_1e21_V_per_m2": -0.78, "asymmetry": 0.58, "isotope": "25Mg", "quadrupole_coupling_size_MHz": 3.74, "highest_NQR_line_MHz": 1.06}, "Ga1": {"Vzz_1e21_V_per_m2": 1.77, "asymmetry": 0.27, "Vzz_axis": "along c", "isotope": "69Ga", "quadrupole_coupling_size_MHz": 7.32, "highest_NQR_line_MHz": 3.71}, "Ga2": {"Vzz_1e21_V_per_m2": -2.51, "asymmetry": 0.7, "Vzz_axis": "at 15° to its shortest bond (to Ga)", "isotope": "69Ga", "quadrupole_coupling_size_MHz": 10.4, "highest_NQR_line_MHz": 5.61}}}, "ground_state": {"method": "r²SCAN", "program": "dft", "energy_above_hull_meV_per_atom": 47, "magnetic_order": "none"}, "notes_on_the_results": {"notes": ["By Löwdin's projections, Ga1's p orbital along the axis of Vzz holds 0.84 electrons, and the two across it 0.96 each on average; Ga2's p orbital along the axis of Vzz holds 0.83 electrons, and the two across it 0.76 each on average. These counts move charge from anions to cations, so they compare only between sites with like neighbours, and to about 0.03 electron. In our tests an imbalance of under 0.2 electron followed the gradient poorly.", "At La and Mg, a coarser mesh of k-points may change the gradient by up to a quarter, or by 0.04 × 10²¹ V/m² where it is small."]}, "run_times": {"this_property": ["r²SCAN single point with electric field gradients, 2 runs (9 atoms): 13 s (1,080 k-points) and 16 s (2,304 k-points) on 16 vCPUs (AMD EPYC).", "r²SCAN single point (9 atoms, 480 k-points): 22 s on 4 vCPUs (AMD EPYC).", "Together these used 9.2 vCPU-minutes."]}}